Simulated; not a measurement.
{"formula": "Sc4Sb2AsSe", "space_group": "P2/m", "property": "plasma frequency and Fermi velocity", "method": {"name": "r²SCAN", "program": "The DFT code and BoltzTraP2 26.3.1", "known_error": "In our tests on 28 metals, its plasma frequencies missed the measured ones by 13% in the median and were mostly too high, most of all in the magnets Fe and FeSn, at 1.7 and 2.6 times the measured."}, "notes": ["BoltzTraP2 interpolated the bands from 832 irreducible k-points. The sums over the Fermi surface are at 300 K, without spin–orbit coupling. The plasma frequency is Drude's, unscreened. All electrons are taken to have one mean free path λ, which isn't calculated. Correlations that make electrons heavier are left out."], "structure": {"cell": {"a": 6.924, "b": 3.998, "c": 6.993, "beta": 109.24}, "sites": [["Sc", "2m", 0.2392, 0, 0.732], ["Sc", "2n", 0.249, 0.5, 0.2643], ["Sb", "1a", 0, 0, 0], ["Sb", "1e", 0.5, 0.5, 0], ["As", "1f", 0, 0.5, 0.5], ["Se", "1g", 0.5, 0, 0.5]], "relaxed_in": "r²SCAN", "starting_structure": "a calculated one from the Alexandria database"}, "values": {"plasma_frequency_eV": 3.55, "rms_fermi_velocity_1e5_m_per_s": 6.25, "resistivity_times_mean_free_path_1e-16_ohm_m2": 24.5, "lowest_plasma_frequency_eV": 3.43, "highest_plasma_frequency_eV": 3.64, "resistivity_times_mean_free_path_along_best_axis_1e-16_ohm_m2": 23.6, "resistivity_times_mean_free_path_along_worst_axis_1e-16_ohm_m2": 25.9}, "ground_state": {"method": "r²SCAN", "program": "dft", "energy_above_hull_meV_per_atom": 27, "magnetic_order": "none"}, "notes_on_the_results": {"notes": ["The plasma frequency is 3.64 eV along b, 3.59 at 6° from a and 3.43 at 6° from the normal to the ab plane, with a root mean square of 3.55. On their own k-mesh, these sums have 0.28 states per eV and atom at the Fermi level.", "The resistivity times λ is 23.6 × 10⁻¹⁶ Ω m² along b, 24.0 at 6° from the normal to the bc plane and 25.9 at 6° from c, with a harmonic mean of 24.5."]}, "run_times": {"this_property": ["r²SCAN single point with band energies, 5 runs (8 atoms, 250 k-points): from 11 s (bands at 113 k-points) to 19 s (bands at 832 k-points) on 16 vCPUs (AMD EPYC), summing to 73 s.", "BoltzTraP2, band interpolation and Boltzmann transport, 3 runs (8 atoms, 6 bands): from 3 s (300 irreducible k-points) to 5 s (832 irreducible k-points) on 4 vCPUs (Intel Xeon), summing to 12 s.", "Together these used 20 vCPU-minutes."]}}